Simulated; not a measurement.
{"formula": "BaSi2O5", "space_group": "Pnma", "property": "the electronic and static permittivities, Born charges and optical vibrations at Γ", "method": {"name": "the dielectric response, starting from the crystal as relaxed in B3LYP", "program": "our DFT code", "run_in": "B3LYP", "as_run": ["Our DFT code calculated the response to a field and the vibrations at Γ by perturbation theory in B3LYP, for the relaxed crystal. The force constants come from a coarser k-mesh than usual, and are corrected by the change that r²SCAN shows between the two."], "by_quantity": ["birefringence: B3LYP, of the electrons alone, at long wavelengths; in size", "refractive index: B3LYP, of the electrons alone, at long wavelengths"], "in_general": "Perturbation theory gives the electronic permittivity and, except in most magnets, the Born charges. Where it can't take the ground state's functional, another stands in. Harmonic vibrations give the ions' part. Against measurements, r²SCAN's electronic permittivity was typically 5% off (HSE06's 2%), at worst 31% high or 66% low, and the top frequency 3%. Across 120 crystals, r²SCAN's static permittivity was typically 4% off below 20, and 21% above. Our DFT code gives the electrons' response and force constants. A repeat uses VASP. Our own scripts take slopes where runs give only forces or Berry phases, impose symmetry and sum rules, find the modes, and apply Gonze and Lee's formulas."}, "notes": ["Our DFT code calculated the response to a field and the vibrations at Γ by perturbation theory in B3LYP, for the relaxed crystal. The force constants come from a coarser k-mesh than usual, and are corrected by the change that r²SCAN shows between the two."], "structure": {"cell": {"a": 13.715, "b": 7.774, "c": 4.712}, "sites": [["Ba", "4c", 0.0448, 0.25, 0.2123], ["Si", "8d", 0.1843, 0.5479, 0.6504], ["O", "4c", 0.3365, 0.25, 0.0706], ["O", "8d", 0.0878, 0.0371, 0.7671], ["O", "8d", 0.2194, 0.0478, 0.3572]], "relaxed_in": "B3LYP", "starting_structure": "a measured one from the Crystallography Open Database"}, "values": {"electronic_permittivity": 2.51, "static_permittivity": 8.3, "refractive_index": 1.584, "birefringence": 0.023, "lowest_optical_vibration_at_Γ_in_cm⁻¹": 48, "highest_vibration_at_Γ_without_the_longitudinal_shift_in_cm⁻¹": 1166, "highest_vibration_at_Γ_with_the_longitudinal_shift_in_cm⁻¹": 1167}, "notes_on_the_results": {"notes": ["Electronic permittivity ε∞, with the ions held: 2.54 along a, 2.52 along b and 2.47 along c, with a mean of 2.51. Well below the gap and above the vibrations, the mean gives a refractive index of 1.584, and the birefringence is 0.023.", "Born charges in e, as means over directions: Ba +2.59, Si +3.16, O1 −1.81 (principal values −2.99, −1.36 and −1.08), O2 −1.76 (principal values −2.14, −1.67 and −1.46), O3 −1.79 (principal values −2.81, −1.52 and −1.05).", "Static permittivity, with the ions free and the cell held: 6.64 along a, 9.16 along b and 8.97 along c, with a mean of 8.25. Of the 5.74 that the ions add to the mean, 1.58 comes from the vibration at 97 cm⁻¹ (kinetic energy 49% Ba, 31% O and 20% Si), 1.44 from that at 84 cm⁻¹ (51% Ba, 30% O and 20% Si) and 0.61 from that at 121 cm⁻¹ (58% O, 32% Ba and 11% Si). The polar vibrations' mean frequency, weighted by what each adds and taken over inverse squares, is 113 cm⁻¹.", "Optical vibrations at Γ, without the longitudinal shift, run from 48 to 1166 cm⁻¹, and number 93. The lowest one's kinetic energy is 58% O, 22% Si and 20% Ba, and the highest one's 61% O and 39% Si. With the field that a long polar wave brings, the highest frequency in any direction is 1167 cm⁻¹."]}, "run_times": {"this_calculation": ["Our DFT code, B3LYP DFPT Γ-point phonons with their ground state (32 atoms, 8 k-points): 25 min on 32 vCPUs (Intel Xeon).", "Our DFT code, r²SCAN DFPT Γ-point phonons with their ground state, 2 runs (32 atoms): 26 s (8 k-points) and 79 s (24 k-points) on 16 vCPUs (AMD EPYC).", "Our DFT code, B3LYP single point (32 atoms, 6 k-points): 12 s on 16 vCPUs (AMD EPYC).", "Our DFT code, B3LYP DFPT permittivity and Born charges with their ground state (32 atoms, 6 k-points): 10 min on 16 vCPUs (AMD EPYC).", "Together these used 17 vCPU-hours."]}}